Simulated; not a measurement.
{"formula": "Gd2Sn2O7", "space_group": "Fd-3m", "property": "altermagnetism and spin splitting", "method": {"name": "r²SCAN", "program": "dft", "known_error": "Its classing of a given order agreed with a second analysis for all 137 antiferromagnets in our tests, and r²SCAN overstated the largest splitting by 40% in the one metal that we set against photoemission (Yang et al., arXiv:2405.12575)."}, "notes": ["A mean splitting is over a k-mesh with points where symmetry allows no splitting, which in our tests made it typically 5% too low, and can hide most of a small one.", "The search can miss an order that alternates from cell to cell, which would be no altermagnet. In our tests on 166 altermagnets that such a search had put below all other sorts of order, a missed one cut that lead by over 25% in a quarter of them, and lay below the altermagnet in two.", "The remaining notes are on the crystal's structure and ground state.", "The gap in r²SCAN is typically 20 to 30% too narrow, by our tests.", "r²SCAN can choose the wrong magnetic order, or give one to a crystal that really has none."], "structure": {"origin_choice": 2, "cell": {"a": 10.478}, "sites": [["Gd", "16c", 0, 0, 0], ["Sn", "16d", 0.5, 0.5, 0.5], ["O", "8a", 0.125, 0.125, 0.125], ["O", "48f", 0.4144, 0.125, 0.125]], "relaxed_in": "r²SCAN", "starting_structure": "a calculated one from the Materials Project"}, "values": {"is_altermagnet": true, "largest_spin_moment_within_a_sphere_μB": 6.85, "wave_type": "d", "mean_splitting_in_the_top_1_eV_of_filled_states_eV": 0.032, "mean_splitting_in_the_bottom_1_eV_of_empty_states_eV": 0.019, "largest_splitting_in_those_filled_states_eV": 0.218, "is_clearly_below_other_sorts_of_order": false, "best_other_order_less_best_altermagnet_meV_per_magnetic_atom": 0.0}, "measured": ["Measured: ordered moment 6 μB (pyrochlore, for Gd, 0.1 K, powder neutron diffraction)."], "ground_state": {"method": "r²SCAN", "program": "dft", "energy_above_hull_meV_per_atom": 0, "magnetic_order": "antiferromagnetic"}, "notes_on_the_results": {"notes": ["In the calculated order, spins are opposed in 2/3 of the Gd–Gd pairs at 3.70 Å. The real crystal's pattern can be another.", "It is an altermagnet, of d-wave type. No translation or inversion takes one spin's atoms to the other's, but a fourfold screw rotation does. So the two spins' bands are split, with a sign that changes across two surfaces through Γ. Of the orders that were searched, the best that isn't an altermagnet lies within 0.5 meV per Gd of it, which is too close to rank. That compares the best order of each sort on the structure and k-points of the search's rougher runs, and so leaves out what each gains by relaxing.", "The splittings leave out spin–orbit coupling, and are between each band and the same band of the other spin at its k-point. The largest splitting found in the top 1 eV of the filled states is 0.22 eV, between −0.25 and −0.03 eV from the valence top, at a point near k = (0.67, 0.67, 0). Bands are paired in order of energy, which understates a splitting where they cross. Here k is in the reciprocal axes of the conventional cell."]}}